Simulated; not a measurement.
{"formula": "C9H15NO2", "space_group": "P1", "property": "relaxed structure and formation energy", "method": {"name": "r²SCAN+rVV10", "program": "dft", "known_error": "On molecular and organic crystals with hydrogen in our tests, none with a Hubbard U, it put 14 formation energies 0.1 eV per atom below their measured enthalpies, and made volumes 5% too small, on average. Its competing phases and elements may have used any of our builds. Put on one zero, their energies agreed within 0.13 meV per atom in nine of ten, but about one magnetic run in fifty ended in another state."}, "notes": ["The hull is built from a list of measured and predicted phases of these elements, in the same method. Most of those were relaxed by a learned potential and then loosely by DFT, which in a few left the potential's cell as it was.", "The formation energy leaves out zero-point energy, which matters with so much hydrogen, and in our tests those of compounds rich in N–H bonds lay 0.06 to 0.19 eV per atom below their measured enthalpies.", "The cohesive energy is relative to free atoms, and not to free molecules.", "An organic compound can lie far above the hull and still keep, since its bonds change only over high barriers.", "The groups are judged by their atoms' distances, and leave out bonds to metals.", "A label such as C1 counts that element's sites, in the structure's order.", "The formation energy is relative to graphite, H₂ molecules, O₂ molecules and N₂ molecules.", "Our list of phases has no other structure of this formula, so none was compared.", "In a crystal of molecules, the gap in r²SCAN+rVV10 was typically 35 to 45% narrower than by G₀W₀ in our tests."], "structure": {"cell": {"a": 4.875, "b": 9.853, "c": 9.69, "alpha": 97.79, "beta": 99.53, "gamma": 102.51}, "sites": [["C", "1a", 0, 0, 0], ["C", "1a", 0.0272, 0.1412, 0.4028], ["C", "1a", 0.2092, 0.2349, 0.5405], ["C", "1a", 0.2427, 0.0121, 0.6296], ["C", "1a", 0.2356, 0.2931, 0.0193], ["C", "1a", 0.2933, 0.5722, 0.6017], ["C", "1a", 0.3234, 0.4783, 0.4688], ["C", "1a", 0.3247, 0.0497, 0.0456], ["C", "1a", 0.4384, 0.3528, 0.5092], ["C", "1a", 0.4354, 0.2076, 0.0759], ["C", "1a", 0.5219, 0.5636, 0.3884], ["C", "1a", 0.8223, 0.0174, 0.4331], ["C", "1a", 0.9196, 0.7673, 0.1775], ["C", "1a", 0.8553, 0.5905, 0.9556], ["C", "1a", 0.8992, 0.8429, 0.9365], ["C", "1a", 0.9536, 0.9377, 0.5375], ["C", "1a", 0.9928, 0.7421, 0.0308], ["C", "1a", 0.9961, 0.2159, 0.8963], ["H", "1a", 0.0703, 0.282, 0.6002], ["H", "1a", 0.1111, 0.4378, 0.3984], ["H", "1a", 0.1761, 0.0991, 0.3454], ["H", "1a", 0.1568, 0.5133, 0.6634], ["H", "1a", 0.1301, 0.3232, 0.1066], ["H", "1a", 0.2054, 0.6606, 0.5757], ["H", "1a", 0.2266, 0.7584, 0.045], ["H", "1a", 0.3554, 0.3902, 0.994], ["H", "1a", 0.4078, 0.0077, 0.1382], ["H", "1a", 0.4505, 0.657, 0.3638], ["H", "1a", 0.4174, 0.0113, 0.9567], ["H", "1a", 0.5045, 0.6176, 0.6706], ["H", "1a", 0.5338, 0.3082, 0.4243], ["H", "1a", 0.5368, 0.5005, 0.2893], ["H", "1a", 0.5432, 0.1964, 0.6925], ["H", "1a", 0.611, 0.3919, 0.6037], ["H", "1a", 0.7387, 0.5999, 0.4536], ["H", "1a", 0.691, 0.7628, 0.1695], ["H", "1a", 0.6213, 0.5728, 0.932], ["H", "1a", 0.6638, 0.8154, 0.9077], ["H", "1a", 0.719, 0.0266, 0.8155], ["H", "1a", 0.8013, 0.9024, 0.6043], ["H", "1a", 0.9119, 0.1996, 0.336], ["H", "1a", 0.9692, 0.6865, 0.2377], ["H", "1a", 0.9024, 0.0223, 0.0923], ["H", "1a", 1.0427, 0.8696, 0.2392], ["H", "1a", 0.9807, 0.8411, 0.4764], ["H", "1a", 0.9086, 0.5145, 0.0213], ["H", "1a", 0.9773, 0.8268, 0.8371], ["H", "1a", 0.9229, 0.5665, 0.8551], ["O", "1a", 0.3743, 0.9447, 0.7049], ["O", "1a", 0.569, 0.98, 0.3771], ["O", "1a", 0.6765, 0.2655, 0.1426], ["O", "1a", 0.8932, 0.2798, 0.807], ["N", "1a", 0.3463, 0.1487, 0.6279], ["N", "1a", 0.9005, 0.0772, 0.891]], "relaxed_in": "r²SCAN+rVV10", "before_relaxation": {"source": "a measured one from the Crystallography Open Database", "space_group": "P1", "cell": {"a": 5.076, "b": 10.076, "c": 10.121, "alpha": 95.69, "beta": 102.53, "gamma": 103.73}, "sites": [["C", "1a", 0, 0, 0], ["C", "1a", 0, 0.1415, 0.4092], ["C", "1a", 0.185, 0.2301, 0.541], ["C", "1a", 0.2267, 0.0123, 0.6289], ["C", "1a", 0.2322, 0.2882, 0.0089], ["C", "1a", 0.2515, 0.5576, 0.5959], ["C", "1a", 0.2837, 0.4715, 0.4721], ["C", "1a", 0.3184, 0.0537, 0.044], ["C", "1a", 0.3992, 0.3518, 0.5144], ["C", "1a", 0.4239, 0.2072, 0.0723], ["C", "1a", 0.4729, 0.5597, 0.3961], ["C", "1a", 0.8077, 0.015, 0.4365], ["C", "1a", 0.8657, 0.7585, 0.1643], ["C", "1a", 0.8972, 0.6023, 0.9627], ["C", "1a", 0.9009, 0.847, 0.9419], ["C", "1a", 0.9356, 0.9404, 0.5421], ["C", "1a", 0.9796, 0.7493, 0.04], ["C", "1a", 0.987, 0.211, 0.8937], ["H", "1a", 0.0666, 0.2663, 0.5918], ["H", "1a", 0.098, 0.4331, 0.4093], ["H", "1a", 0.116, 0.1137, 0.3529], ["H", "1a", 0.1248, 0.5009, 0.6386], ["H", "1a", 0.1614, 0.3285, 0.0804], ["H", "1a", 0.1787, 0.6328, 0.5676], ["H", "1a", 0.1842, 0.7768, 0.0724], ["H", "1a", 0.3418, 0.364, 0.9752], ["H", "1a", 0.3866, 0.0171, 0.126], ["H", "1a", 0.3923, 0.6318, 0.3654], ["H", "1a", 0.3955, 0.0186, 0.9725], ["H", "1a", 0.4306, 0.5939, 0.6602], ["H", "1a", 0.479, 0.3191, 0.4428], ["H", "1a", 0.49, 0.5024, 0.3185], ["H", "1a", 0.4935, 0.1853, 0.6758], ["H", "1a", 0.5496, 0.3859, 0.5969], ["H", "1a", 0.6548, 0.6002, 0.4568], ["H", "1a", 0.665, 0.7352, 0.1365], ["H", "1a", 0.6985, 0.5736, 0.924], ["H", "1a", 0.6986, 0.8219, 0.9093], ["H", "1a", 0.7572, 0.0301, 0.8263], ["H", "1a", 0.8127, 0.9209, 0.6031], ["H", "1a", 0.8898, 0.1952, 0.3587], ["H", "1a", 0.9233, 0.6951, 0.2219], ["H", "1a", 0.9236, 0.0165, 0.0792], ["H", "1a", 0.9359, 0.851, 0.214], ["H", "1a", 0.9404, 0.8522, 0.4961], ["H", "1a", 0.9486, 0.5412, 0.0246], ["H", "1a", 0.9764, 0.832, 0.8632], ["H", "1a", 0.9923, 0.5993, 0.8906], ["O", "1a", 0.3594, 0.9472, 0.7044], ["O", "1a", 0.5621, 0.974, 0.3777], ["O", "1a", 0.6564, 0.2662, 0.1399], ["O", "1a", 0.8768, 0.273, 0.8074], ["N", "1a", 0.3288, 0.1452, 0.6249], ["N", "1a", 0.8926, 0.0764, 0.894]]}}, "values": {"formation_energy_eV_per_atom": -0.282, "energy_above_hull_meV_per_atom": 107, "cohesive_energy_eV_per_atom": 4.54, "band_gap_eV": 3.9, "gap_is_direct": true, "least_direct_gap_eV": 3.9, "density_g_per_cm3": 1.27, "volume_Å3_per_atom": 8.17, "magnetic_order": "none", "covalent_groups_of_non_metals_per_formula_unit": {"C9H15NO2": 1}, "dimensions_of_bonding": 0, "is_polar": true, "nearest_neighbours_Å": {"H–N": 1.03, "C–H": 1.09, "C–O": 1.22}, "neighbours": {"C1 and C3": "1 H at 1.10 Å, 1 N at 1.46 Å and 2 C at 1.52 to 1.53 Å", "C2, C5, C8, C9, C15 and C16": "2 H at 1.09 to 1.10 Å (106 to 109° apart) and 2 C at 1.50 to 1.53 Å (C–C–C 111 to 117°)", "C4 and C18": "1 O at 1.24 Å, 1 N at 1.33 to 1.34 Å (O–C–N 122 to 123°) and 1 C at 1.51 Å", "C6, C11, C13 and C14": "3 H at 1.09 to 1.10 Å and 1 C at 1.52 to 1.53 Å", "C7 and C17": "1 H at 1.10 Å and 3 C at 1.52 to 1.53 Å", "C10 and C12": "1 O at 1.22 Å and 2 C at 1.50 to 1.51 Å", "H1, H2, H3, H4, H5, H6, H7, H8, H9, H10, H11, H12, H13, H14, H16, H17, H18, H19, H20, H22, H23, H24, H25, H26, H27, H28, H29 and H30": "1 C at 1.09 to 1.10 Å", "H15 and H21": "1 N at 1.03 Å, facing 1 O at 1.79 to 1.83 Å (N–H···O 171 to 180°)", "O1, O2, O3 and O4": "1 C at 1.22 to 1.24 Å", "N1 and N2": "1 H at 1.03 Å and 2 C at 1.33 to 1.46 Å (C–N–C 124 to 126°)"}, "lowest_mixture_of_other_formulas": [{"formula": "CH4", "space_group": "I-43m", "share_of_atoms": 0.37, "formation_energy_eV_per_atom": -0.258, "structure_is_from": "the Materials Project"}, {"formula": "NH3·H2O", "space_group": "Pbca", "share_of_atoms": 0.259, "formation_energy_eV_per_atom": -0.675}, {"formula": "C", "share_of_atoms": 0.259}, {"formula": "H2O", "space_group": "R-3", "share_of_atoms": 0.111, "formation_energy_eV_per_atom": -1.067, "structure_is_from": "the Materials Project"}], "energy_above_that_mixture_meV_per_atom": 107}, "measured": ["Measured at an unlisted temperature: a = 5.076 Å, b = 10.076 Å, c = 10.121 Å, α = 95.69°, β = 102.53° and γ = 103.73° (Didierjean et al., Acta Crystallographica C, 2004; COD 2013889). The relaxed volume is 9.0% smaller. In the measured cell, the relaxed fractional coordinates put every atom but H within 0.29 Å of its measured place, and every H within 0.53 Å. A measured place of H is often rough, above all where it was found with X-rays, which hardly see H and put it too near the atom that it is bonded to."], "notes_on_the_results": {"notes": ["DFT reaches this structure both by itself and after a learned potential has taken the relaxation's first steps. No distortion of lower symmetry was looked for, except any that an order of spins or orbitals brings, so the crystal may be unstable against one.", "Its volume ends 9% smaller than in the measured structure from which it began. The calculation leaves out thermal and zero-point expansion.", "The strongest bonds, judged by their lengths, form separate C₉H₁₅O₂N groups, and the shortest contact between those is H–O at 1.79 Å. Between atoms other than H it is O–N at 2.81 Å.", "No moments survive from a start with parallel spins.", "The band gap is direct, at the zone-boundary point k = (0.5, 0, 0). The valence bands are as high at the zone-boundary point k = (0.5, −0.5, 0), to within 0.01 eV. Here k is in the reciprocal axes of the conventional cell."]}, "run_times": {"relaxation_and_ground_state": ["The learned potential PET-MAD, first guess at the structure, which DFT may not use (54 atoms): 61 s on 4 vCPUs (AMD EPYC).", "r²SCAN+rVV10 single point, 2 runs (54 atoms, 20 k-points, spin-polarised): 14 to 19 s each on 16 vCPUs (AMD EPYC).", "r²SCAN+rVV10 relaxation, 5 runs (54 atoms): from 10 s (16 k-points, 2 steps) to 48 s (20 k-points, 14 steps) on 16 vCPUs (AMD EPYC), summing to 2.2 min.", "r²SCAN+rVV10 single point with band energies, 2 runs (54 atoms, 20 k-points): 19 s (bands at 33 k-points) and 30 s (bands at 114 k-points) on 16 vCPUs (AMD EPYC).", "Together these used 61 vCPU-minutes."]}}